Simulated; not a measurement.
{"formula": "MnNiGa2", "space_group": "P4/mmm", "property": "magnetic moments under pressure", "method": {"name": "r²SCAN, from cells of slightly less and more volume with the shape and atoms relaxed, at 0 K", "program": "dft", "known_error": "In our tests of r²SCAN on three strongly magnetic metals, the net moment's fall with pressure was within 12% of the measured one in two of them, but three times too small in YFe₂, and in 29 crystals whose d ln m/d ln V was 1 or more, another meta-GGA found no magnetic order in half, and typically differed by a factor of two in the rest."}, "notes": ["The remaining notes are on the crystal's structure and ground state.", "r²SCAN can give a metal moments that are too large, or that the real one lacks, and can choose the wrong order."], "caution": "The crystal's structure or ground state is in some doubt; see the notes after the results.", "values": {"log_moment_slope_with_log_volume": 1.22, "hydrostatic_bulk_modulus_GPa": 122}, "structure": {"cell": {"a": 3.898, "c": 3.4}, "sites": [["Mn", "1a", 0, 0, 0], ["Ni", "1c", 0.5, 0.5, 0], ["Ga", "2e", 0, 0.5, 0.5]], "relaxed_in": "r²SCAN", "starting_structure": "a calculated one from the Alexandria database"}, "ground_state": {"method": "r²SCAN", "program": "dft", "energy_above_hull_meV_per_atom": 96, "magnetic_order": "antiferromagnetic", "kind_of_order_is_decided_in_this_method": false}, "notes_on_the_results": {"notes": ["With 2% less and more volume (steps of 0.02 in ln V), and the shape and atoms relaxed, in the same magnetic order, the pressure changes by +2.57 and −2.32 GPa, which is a bulk modulus of 122 GPa. Each 1% of volume changes a by 0.28% and c by 0.44%.", "The integral of the spin density's size, which is 1.04 μB per atom, changes by −2.51% when squeezed and by +2.38% when stretched, so d ln m/d ln V is 1.22.", "The remaining notes are on the crystal's structure and ground state.", "Another structure of this formula, one built by analogy with a form of MnNiAl₂, in space group P4/mmm too but with its atoms arranged differently, lies 33 meV per atom below the crystal.", "The magnetic order is undecided, since the lowest states are too close to rank with confidence."]}, "run_times": {"this_property": ["r²SCAN relaxation in a fixed cell, 7 runs (8 atoms, 810 k-points, spin-polarised, 1 step): 6 to 13 s each on 16 vCPUs (Intel Xeon), summing to 78 s."]}}